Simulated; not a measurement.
{"formula": "Ba2FeNi2N2", "space_group": "Cmce", "property": "surface energy and work function", "of": {"face": "(0 1 0)", "termination": "Ba, with NiN at 0.95 Å beneath it as cut"}, "method": {"name": "r²SCAN on a slab", "program": "dft", "known_error": "In our r²SCAN tests on four faces of Fe and Ni, work functions were 0.25 to 1.0 eV too low, and Fe's mean surface energy matched measurement; other magnets' are untested."}, "notes": ["The slab was started in the crystal's magnetic order, and no other was tried at the face.", "The surface stress is rough: in our test on one face of a metal, it went from 0.8 to 1.9 N/m with the mesh and the thickness.", "The moments are sizes, for each element's outermost atoms, however deep those lie. Each is within a sphere whose radius is about 0.4 of its atom's shortest bond, so a change in that bond at the face changes the value by that alone.", "The cut breaks 15.0 Ba–Ni (3.45 Å), 7.5 Ba–Fe (3.54 Å) and 7.5 Ba–N (2.90 Å) bonds per nm², for the two new faces together.", "The slab is bare and stoichiometric. A learned potential (PET-OMat) chose its cut and starting positions, from which r²SCAN relaxed it. A reconstruction may have been missed, and no other thickness was tried.", "The remaining notes are on the crystal's structure and ground state.", "r²SCAN can give a metal moments that are too large, or that the real one lacks, and can choose the wrong order."], "caution": "Some of these results are doubtful; see the notes after them.", "structure": {"cell": {"a": 7.121, "b": 10.426, "c": 7.506}, "sites": [["Ba", "8f", 0, 0.1663, 0.4126], ["Fe", "4a", 0, 0, 0], ["Ni", "8e", 0.25, 0.4239, 0.25], ["N", "8f", 0, 0.0745, 0.7733]], "relaxed_in": "r²SCAN", "starting_structure": "a calculated one, made by putting other elements into a structure from the Materials Project or the Crystallography Open Database and relaxing it with the learned potential PET-OMat", "slab": {"atoms": 28, "thickness_A": 10.4, "surface_cell": {"a": 7.12, "b": 7.51, "gamma": 90.0}}}, "values": {"surface_energy_J_per_m2": 0.5, "work_function_eV": 1.55, "tensile_surface_stress_averaged_over_directions_N_per_m": 0.2, "outer_atoms_move_out_from_slab_middle_A": {"Ba": -0.22}, "moment_within_spheres_of_topmost_atoms_μB": {"Ni": 0.28, "Fe": 2.46}, "their_moment_within_spheres_in_the_crystal_μB": {"Ni": 0.33, "Fe": 2.45}}, "ground_state": {"method": "r²SCAN", "program": "dft", "energy_above_hull_meV_per_atom": 64, "magnetic_order": "antiferromagnetic"}, "notes_on_the_results": {"notes": ["Relaxing moves Ni atoms by up to 1.1 Å, so the values are of a face that has rearranged, and may no longer end as it was cut.", "The remaining notes are on the crystal's structure and ground state.", "The crystal's relaxation began in space group Aea2 with 14 atoms in the primitive cell, and ended within 0.03 Å of the higher symmetry of space group Cmce.", "Without a U, r²SCAN may turn an insulating nitride with moments into a metal: in our tests HSE06 opened a gap of over 0.3 eV in 12 of 40 such metals."]}, "run_times": {"this_property": ["The learned potential PET-OMat, first guess at the structure, which DFT may not use (28 atoms): 10 s on 4 vCPUs (AMD EPYC).", "The learned potential PET-OMat, screening and relaxations of candidate slabs, 4 runs: from 1.7 min (at most 96 atoms, 1 face) to 7.9 min (at most 96 atoms, 8 faces) on 16 vCPUs, summing to 17 min.", "r²SCAN relaxation in a fixed cell, 5 runs (spin-polarised, cell with vacuum): from 2.2 min (28 atoms, 30 k-points, 10 steps) to 12 min (56 atoms, 15 k-points, 7 steps) on 16 vCPUs, summing to 43 min.", "r²SCAN single point, 8 runs (spin-polarised): from 71 s (28 atoms, 432 k-points) to 12 min (56 atoms, 40 k-points, cell with vacuum) on 16 vCPUs (AMD EPYC), summing to 39 min.", "r²SCAN single point with band energies (56 atoms, 40 k-points, bands at 17 k-points, spin-polarised, cell with vacuum): 15 min on 16 vCPUs (AMD EPYC).", "Together these used 30 vCPU-hours.", "These runs were for 5 cuts of its faces together."]}}